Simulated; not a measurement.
{"formula": "BaFe2OS2", "space_group": "Pmmn", "property": "phonon spectrum", "method": {"name": "harmonic phonons by finite displacements in r²SCAN", "program": "The DFT code for the forces and phonopy 4.13 for the interpolation, with our own scripts for the force constants and sums", "known_error": "In our tests of r²SCAN on magnetic insulators, mostly with a U, the highest optical frequency at Γ, without any longitudinal shift, was typically 1% from the measured one and at worst 35% (17 crystals), and the entropy, which lacks the spins' part, up to 22% too low (4)."}, "notes": ["The force constants are from frozen waves at 8 distinct wavevectors, on a superlattice that is at least 7 Å across.", "Its magnetic state has less symmetry than its space group, as has any distortion that comes with it, which can split modes, and where it makes two kinds of one named point, the softer is listed.", "The LO–TO splitting is from Born charges and ε∞ found by perturbation theory with PBEsol+U, on the crystal as relaxed in PBEsol+U, with a U of 3.5 eV on Fe, so the longitudinal modes and the highest frequency are less sure than the rest.", "On a superlattice under 10 Å across the displacements may be off by 5% or more, since it has few of the long waves on which they rest.", "The sums over the modes are given whether or not the crystal survives to each temperature, and leave out anharmonicity, thermal expansion and the spins' part.", "An instability between the calculated wavevectors could be missed, as could a weak one to a uniform strain.", "The Debye temperature is that of a Debye spectrum with the same mean frequency, and can lie far from the usual one, which rests on the sound waves.", "The dispersion's lines are in the reciprocal axes of the conventional cell, and run from Γ up to the wave that doubles the primitive cell. A point with * is interpolated, which is least sure for the lowest branches, and can make a real mode imaginary. At ζ = 0 the longitudinal modes have their shift for that direction. On a superlattice under 10 Å across, a low mode with * can be off by half or more, as one was in our test of HfVGe. The moments make some equivalent directions unlike. Each line is only one of those, and its indices don't say which.", "Wavevectors q are in the reciprocal axes of the conventional cell.", "The remaining notes are on the crystal's structure and ground state.", "r²SCAN can choose the wrong magnetic order, or give one to a crystal that really has none.", "r²SCAN puts the magnetic metals Cr, Fe and Co too low in energy beside many of their compounds, so this crystal's energy above the hull may be too high."], "caution": "The crystal's structure or ground state is in some doubt; see the notes after the results.", "structure": {"origin_choice": 2, "cell": {"a": 3.956, "b": 9.447, "c": 6.528}, "sites": [["Ba", "2a", 0.25, 0.25, 0.011], ["Fe", "4e", 0.25, 0.5729, 0.3872], ["O", "2b", 0.25, 0.75, 0.2607], ["S", "4e", 0.25, 0.5405, 0.7374]], "relaxed_in": "r²SCAN", "starting_structure": "a calculated one from the Materials Project"}, "values": {"has_imaginary_modes": false, "highest_frequency_cm-1": 657, "optical_frequencies_at_gamma_cm-1": [66, 81, 83, 92, 95, 104, 109, 111, 111, 121, 135, 144, 163, 173, 189, 213, 226, 236, 237, 256, 264, 266, 272, 275, 280, 306, 310, 316, 327, 399, 409, 590, 655], "frequencies_at_zone_boundary_cm-1": {"q = (0, 1/2, 0)": [41, 41, 47, 47, 73, 73, 98, 98, 105, 105, 106, 106, 127, 127, 156, 156, 181, 181, 219, 219, 246, 246, 258, 258, 270, 270, 278, 278, 308, 308, 322, 322, 402, 402, 655, 655], "q = (0, 0, 1/2)": [48, 56, 56, 61, 71, 77, 81, 88, 96, 99, 116, 123, 131, 134, 144, 167, 172, 195, 216, 232, 236, 247, 257, 263, 268, 273, 273, 280, 310, 311, 319, 328, 428, 432, 589, 644], "q = (0, 1/2, 1/2)": [53, 53, 67, 67, 72, 72, 83, 83, 97, 97, 120, 120, 132, 132, 152, 152, 181, 181, 220, 220, 248, 248, 260, 260, 270, 270, 277, 277, 312, 312, 317, 317, 424, 424, 631, 631], "q = (1/2, 0, 0)": [54, 56, 77, 78, 92, 94, 101, 102, 105, 113, 118, 136, 146, 150, 157, 164, 169, 181, 215, 219, 230, 231, 239, 255, 272, 273, 303, 303, 306, 306, 311, 313, 377, 396, 597, 615], "q = (1/2, 0, 1/2)": [58, 72, 76, 81, 86, 93, 98, 102, 102, 111, 129, 133, 135, 144, 164, 169, 169, 184, 214, 224, 229, 235, 240, 255, 271, 278, 291, 299, 304, 310, 310, 312, 378, 397, 600, 613], "q = (1/2, 1/2, 0)": [58, 58, 78, 78, 89, 89, 100, 100, 115, 115, 122, 122, 145, 145, 166, 166, 175, 175, 215, 215, 235, 235, 244, 244, 271, 271, 302, 302, 305, 305, 313, 313, 384, 384, 608, 608], "q = (1/2, 1/2, 1/2)": [70, 70, 78, 78, 93, 93, 98, 98, 103, 103, 130, 130, 146, 146, 158, 158, 178, 178, 216, 216, 236, 236, 246, 246, 274, 274, 294, 294, 305, 305, 313, 313, 385, 385, 608, 608]}, "dispersion_cm-1": {"(ζ, 0, 0)": {"ζ = 0": [0, 0, 0, 66, 81, 83, 92, 95, 104, 109, 111, 114, 121, 135, 144, 163, 173, 189, 213, 226, 236, 238, 264, 266, 268, 275, 280, 306, 309, 316, 327, 344, 401, 409, 590, 655], "ζ = 1/4*": [39, 61, 74, 78, 86, 92, 98, 99, 101, 104, 115, 133, 134, 141, 145, 159, 166, 180, 212, 216, 229, 232, 252, 265, 275, 277, 294, 307, 307, 314, 319, 330, 387, 402, 593, 633], "ζ = 1/2": [54, 56, 77, 78, 92, 94, 101, 102, 105, 113, 118, 136, 146, 150, 157, 164, 169, 181, 215, 219, 230, 231, 239, 255, 272, 273, 303, 303, 306, 306, 311, 313, 377, 396, 597, 615]}, "(0, ζ, 0)": {"ζ = 0": [0, 0, 0, 66, 81, 84, 94, 95, 103, 109, 111, 117, 121, 135, 144, 163, 173, 189, 213, 226, 237, 256, 260, 264, 267, 272, 275, 280, 306, 309, 316, 327, 399, 409, 643, 655], "ζ = 1/4*": [21, 24, 37, 58, 67, 92, 98, 98, 99, 102, 110, 113, 123, 132, 148, 162, 174, 187, 214, 224, 239, 255, 256, 261, 268, 271, 276, 279, 306, 309, 318, 326, 400, 406, 648, 657], "ζ = 1/2": [41, 41, 47, 47, 73, 73, 98, 98, 105, 105, 106, 106, 127, 127, 156, 156, 181, 181, 219, 219, 246, 246, 258, 258, 270, 270, 278, 278, 308, 308, 322, 322, 402, 402, 655, 655]}, "(0, 0, ζ)": {"ζ = 0": [0, 0, 0, 66, 81, 83, 92, 95, 107, 109, 111, 121, 128, 135, 144, 173, 178, 189, 213, 226, 236, 241, 256, 264, 266, 273, 275, 280, 306, 316, 324, 327, 409, 448, 590, 655], "ζ = 1/4*": [30, 33, 55, 63, 73, 81, 83, 89, 94, 108, 118, 122, 129, 135, 144, 172, 172, 193, 214, 229, 236, 244, 256, 263, 267, 273, 274, 280, 310, 316, 317, 328, 416, 443, 590, 649], "ζ = 1/2": [48, 56, 56, 61, 71, 77, 81, 88, 96, 99, 116, 123, 131, 134, 144, 167, 172, 195, 216, 232, 236, 247, 257, 263, 268, 273, 273, 280, 310, 311, 319, 328, 428, 432, 589, 644]}}, "density_of_states": {"bin_width_cm-1": 40, "percent_of_modes": [1, 11, 18, 13, 7, 10, 13, 15, 1, 3, 3, 0, 0, 0, 1, 4, 1]}, "mean_frequency_cm-1": 218, "mean_frequency_by_element_cm-1": {"Ba": 93, "Fe": 182, "O": 379, "S": 235}, "debye_temperature_of_the_mean_frequency_K": 418, "widest_gap_cm-1": 141, "branch_groups": [{"branches": 18, "range_cm-1": [0, 195], "kinetic_energy_percent": {"Fe": 45, "Ba": 33, "S": 17}}, {"branches": 14, "range_cm-1": [207, 344], "kinetic_energy_percent": {"S": 64, "Fe": 21, "O": 15}}, {"branches": 2, "range_cm-1": [377, 448], "kinetic_energy_percent": {"O": 57, "Fe": 37}}, {"branches": 2, "range_cm-1": [589, 657], "kinetic_energy_percent": {"O": 89, "Fe": 10}}], "zero_point_energy_meV_per_atom": 40.5, "vibrational_free_energy_meV_per_atom": {"50 K": 40, "100 K": 37, "200 K": 20, "298 K": -7, "600 K": -129, "1000 K": -350}, "vibrational_entropy_J_per_K_mol_atoms": {"50 K": 3.3, "100 K": 10.0, "200 K": 21.6, "298 K": 30.1, "600 K": 46.5, "1000 K": 59.0}, "isochoric_heat_capacity_J_per_K_mol_atoms": {"50 K": 6.3, "100 K": 13.3, "200 K": 19.9, "298 K": 22.3, "600 K": 24.2, "1000 K": 24.7}, "isochoric_specific_heat_at_298_K_J_per_g_K": 0.406, "mean_on_site_force_constant_N_per_m": {"Ba": 83, "Fe": 148, "O": 165, "S": 116}, "rms_displacement_along_one_axis_at_298_K_Å": {"Ba": 0.101, "Fe": 0.103, "O": 0.109, "S": 0.098}, "rms_displacement_along_one_axis_at_0_K_Å": {"Ba": 0.039, "Fe": 0.048, "O": 0.062, "S": 0.052}, "rms_displacement_by_axis_at_298_K_Å": {"Ba": {"a": 0.085, "b": 0.105, "c": 0.11}, "Fe": {"a": 0.095, "b": 0.102, "c": 0.109}, "O": {"a": 0.109, "b": 0.092, "c": 0.122}, "S": {"a": 0.094, "b": 0.1, "c": 0.1}}}, "ground_state": {"method": "r²SCAN", "program": "dft", "energy_above_hull_meV_per_atom": 16, "magnetic_order": "antiferromagnetic"}, "notes_on_the_results": {"notes": ["The optical frequencies at Γ are without the shift of the longitudinal modes, which takes none above the highest.", "The zone's boundary is listed only where a wave doubles the cell. The softest mode there has 50% of its kinetic energy on Ba, 30% on Fe and 16% on S, and moves the atoms mostly along c. Ba moves furthest.", "The forces are those of its calculated antiferromagnetic order at 0 K.", "The remaining notes are on the crystal's structure and ground state.", "In its magnetic order, a distortion strains the crystal by up to 0.8% and shifts atoms by up to 0.04 Å, which is averaged out in the structure that is given.", "Without a U, the gap in r²SCAN of a compound with moments on an open d shell can be several times too narrow."]}, "run_times": {"this_property": ["r²SCAN single point, 87 runs (spin-polarised): from 33 s (24 atoms, 128 k-points) to 3.7 min (48 atoms, 64 k-points) on 16 vCPUs (AMD EPYC), summing to 3.5 h.", "PBEsol+U single point, 4 runs (24 atoms, spin-polarised): from 10 s (12 k-points, light settings) to 21 s (24 k-points) on 4 vCPUs (AMD EPYC), summing to 66 s.", "PBEsol+U single point (24 atoms, 72 k-points, spin-polarised): 25 s on 16 vCPUs (AMD EPYC).", "PBEsol+U search for the lowest filling of the orbitals, 2 runs (24 atoms, 6 k-points, spin-polarised, light settings): 15 to 60 s each on 4 vCPUs (AMD EPYC).", "PBEsol+U relaxation (24 atoms, 24 k-points, spin-polarised, 7 steps): 21 s on 16 vCPUs (AMD EPYC).", "PBEsol+U single point with band energies, 3 runs (24 atoms, 72 k-points, spin-polarised): from 33 s (bands at 34 k-points) to 52 s (bands at 71 k-points) on 16 vCPUs (AMD EPYC), summing to 2.0 min.", "PBEsol+U DFPT permittivity and Born charges with their ground state (24 atoms, 36 k-points, 144-point k-mesh for the field's response in a reduced basis, spin-polarised): 11 min on 16 vCPUs (AMD EPYC).", "phonopy, phonon spectrum and thermal properties from given force constants (12 atoms): 8 s on 4 vCPUs (Intel Xeon).", "phonopy, phonon density of states from given force constants (12 atoms): 3 s on 4 vCPUs (Intel Xeon).", "phonopy, phonon dispersion from given force constants (12 atoms): 2 s on 4 vCPUs (Intel Xeon).", "Together these used 60 vCPU-hours."]}}